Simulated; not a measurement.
{"formula": "Nb2NiSe4S2", "space_group": "C2/m", "property": "plasma frequency and Fermi velocity", "method": {"name": "r²SCAN+rVV10", "program": "The DFT code and BoltzTraP2 26.3.1", "known_error": "In our tests on 28 metals, its plasma frequencies missed the measured ones by 13% in the median and were mostly too high, most of all in the magnets Fe and FeSn, at 1.7 and 2.6 times the measured."}, "notes": ["BoltzTraP2 interpolated the bands from 760 irreducible k-points. The sums over the Fermi surface are at 300 K, without spin–orbit coupling. The plasma frequency is Drude's, unscreened. All electrons are taken to have one mean free path λ, which isn't calculated. Correlations that make electrons heavier are left out."], "caution": "Some of these results are doubtful; see the notes after them.", "structure": {"cell": {"a": 12.47, "b": 3.351, "c": 10.54, "beta": 120.79}, "sites": [["Ni", "2a", 0, 0, 0], ["Nb", "4i", 0.321, 0, 0.7157], ["Se", "4i", 0.2165, 0, 0.1228], ["Se", "4i", 0.3485, 0, 0.4731], ["S", "4i", 0.01, 0, 0.2136]], "relaxed_in": "r²SCAN+rVV10", "starting_structure": "a calculated one from the Open Quantum Materials Database"}, "values": {"plasma_frequency_eV": 2.04, "rms_fermi_velocity_1e5_m_per_s": 4.28, "resistivity_times_mean_free_path_1e-16_ohm_m2": 53.3, "lowest_plasma_frequency_eV": 0.34, "highest_plasma_frequency_eV": 3.38, "resistivity_times_mean_free_path_along_best_axis_1e-16_ohm_m2": 20.0, "resistivity_times_mean_free_path_along_worst_axis_1e-16_ohm_m2": null}, "ground_state": {"method": "r²SCAN+rVV10", "program": "dft", "energy_above_hull_meV_per_atom": 42, "magnetic_order": "none"}, "notes_on_the_results": {"notes": ["The plasma frequency is 3.38 eV along b, 0.99 at 2° from the normal to the ab plane and 0.34 at 2° from a, with a root mean square of 2.04. On their own k-mesh, these sums have 0.18 states per eV and atom at the Fermi level.", "The resistivity times λ is 20.0 × 10⁻¹⁶ Ω m² along b, 182 at 2° from the normal to the ab plane and 1200 at 2° from a, with a harmonic mean of 53.3. A product of over 999 isn't given as a value, since it is only rough, and the k-mesh's noise can make it far too low.", "Its free electrons move almost only along one direction. Such a metal often opens a gap by a Peierls distortion, which needs a larger cell or less symmetry than the relaxation allows."]}, "run_times": {"this_property": ["r²SCAN+rVV10 single point with band energies, 5 runs (9 atoms, 240 k-points): from 9 s (bands at 125 k-points) to 20 s (bands at 760 k-points) on 16 vCPUs, summing to 67 s.", "BoltzTraP2, band interpolation and Boltzmann transport, 3 runs (9 atoms): from 2 s (4 bands, 125 irreducible k-points) to 6 s (4 bands, 760 irreducible k-points) on 4 vCPUs (Intel Xeon), summing to 10 s.", "Together these used 19 vCPU-minutes."]}}